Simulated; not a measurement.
{"material": "amorphous SiO₂/largely crystalline HfO₂ with an oxide layer of Nb, at 10.9×10¹⁴ cations/cm²", "family": "thinner and thicker dipole layers between amorphous silica and largely crystalline hafnia", "design": {"dopant": "Nb", "codopant": null, "share": 50, "cations": 12}, "added_cations_1e14_per_cm2": {"Nb": 10.88}, "method": "Learned potentials made this structure. NEP89 quenched the two films, and PET-MAD relaxed them, and then, with every mass set to 25 u, melted the middle of the stack at 5000 K, held it at 3200 K for 4.5 ps, cooled it to 1400 K in 9 ps and then to 100 K, and relaxed it. r²SCAN at 500 eV (PAW, Γ point, dipole correction) then relaxed it for up to 12 steps, towards 0.12 eV/Å. Atoms tagged 0 stayed where the potentials put them, and those tagged 2 moved as one body. The undoped stacks' and crystalline oxides' values were calculated beforehand in the DFT code, with the same PAW files. A threshold shift is the vacuum step of a blank, which is the same stack with a layer of HfO₂, less this stack's. The blank's layer has as many cations as this one. What HSE06 adds to the blank is taken from a blank with eight. No cell was tested for whether bonds still join the silica to the hafnia.", "check_against_measurements": "At this dose the method failed its check. With La, Al and Y, mean shifts from the blank were 0.37 V off, where predicting no shift gives 0.29, though the three came out in the measured order. From the stack with no layer, which wasn't the check's zero, they were 0.20 V off. The measured values were interpolated or scaled from other doses, and the other elements and quantities are unchecked at this one. No measured shift was compared for Nb.", "limits": "There is no silicon channel, gate metal or fixed charge, and the layer was put at the interface by hand. The potentials have no explicit long-range electrostatics. PET-MAD's energies favour large dipoles more than r²SCAN's do, so it probably exaggerates differences between layers. The slab's free faces can set its gap. The melt's height is fixed by an assumed volume for each oxide, which the added thickness mostly repeats.", "note": "This is one small glass. Its step scatters from glass to glass by 0.6 to 1.2 V, depending on the layer, so only the mean of many is a prediction. A state's shares are as the DFT code divides it among the atoms, and another division would give other shares.", "zero_of_the_shifts": "The blank only adds HfO₂ to HfO₂, which should shift nothing, yet its vacuum step lies 0.41 ± 0.05 V from that of the stack with no layer, for an unknown cause. So the zero of these shifts is unsure by about that much, and those from the blank were mostly more negative than the measured ones.", "threshold_shift_of_all_cells_V": {"mean": -0.447, "standard_error": 0.063, "cells": 127, "mean_from_the_stack_with_no_layer": -0.03}, "r2SCAN": {"vacuum_step_hafnia_less_silica_eV": -0.716, "slab_gap_eV": 2.911, "highest_filled_state_shares": {"O": 0.95, "Si": 0.0, "Hf": 0.03, "Nb": 0.01}, "lowest_empty_state_shares": {"O": 0.29, "Si": 0.0, "Hf": 0.01, "Nb": 0.69}, "threshold_shift_V": -0.028, "largest_force_left_eV_per_angstrom": 0.113, "dopants": {"Nb": {"effective_coordination_number": 4.6, "oxygen_bond_angstrom": 1.916, "share_of_its_oxygens_on_Si": 0.13, "share_of_its_oxygens_on_Hf": 0.61}}, "Si_O_Si_bridges": 45, "oxygens_on_one_Si": 6, "O_O_bonds": 0}, "structure_from_the_learned_potentials": {"cell_angstrom": [10.5, 10.5, 31.0], "elements": "O O O Si O Si O Si O O O Si Si O Si O Si O O Si O O O Si Si O O O Si Si O Si O Si O Si O Si O Si O O Si O Si O O O O Si O O O O O O O O O O Si O Si O Si O O O O O Si O Hf Hf O Hf O O O O O O Hf O Hf Hf O Hf O Hf O O O O O Hf Hf Hf O O Hf O Hf O O O O Hf Hf O O O Hf O O O Hf O O Hf O O O Hf O O O O O O Hf O Hf O O O Hf O O Hf O O Hf O Nb O O Nb Nb O O O Nb Nb O O O Nb O O O O O O O Nb Nb O O Nb O O O O O Nb O O O O O O O Nb Nb O", "tags": "111010011010001111101001000000111001010101100100101101010011110010001110222112122122121111221112111212121121212122121122212221212111212212121221111111111111111111111111111111111111111111", "positions_angstrom": [[2.42, 5.355, 9.514], [0.797, 2.376, 13.344], [4.667, 0.69, 9.702], [3.048, 6.274, 8.301], [6.016, 6.242, 9.844], [3.704, 4.766, 5.836], [3.866, 1.414, 7.346], [4.246, 9.777, 10.34], [5.14, 8.148, 15.716], [5.513, 8.206, 5.221], [8.626, 5.933, 12.148], [8.765, 9.824, 6.154], [5.03, 0.634, 8.163], [2.208, 0.648, 5.397], [0.983, 7.188, 11.152], [10.285, 2.975, 16.252], [5.646, 7.46, 8.86], [8.313, 8.41, 10.971], [8.426, 1.595, 9.696], [8.962, 6.721, 6.345], [4.222, 5.604, 11.67], [8.94, 5.704, 7.624], [10.147, 10.12, 5.309], [3.126, 5.826, 12.829], [7.987, 1.631, 8.14], [7.657, 6.452, 5.374], [0.04, 3.918, 8.782], [5.44, 9.821, 7.271], [5.764, 9.775, 5.664], [8.961, 4.293, 8.421], [7.386, 2.455, 16.554], [7.958, 7.451, 12.281], [2.742, 9.698, 9.657], [3.611, 1.467, 5.746], [2.461, 5.691, 5.233], [5.759, 5.896, 11.411], [8.666, 0.412, 7.343], [8.226, 1.547, 11.295], [1.766, 6.825, 7.479], [1.292, 9.298, 9.008], [6.324, 6.992, 7.418], [8.239, 4.555, 9.825], [2.018, 3.024, 12.43], [6.371, 1.542, 8.213], [6.106, 6.777, 5.813], [9.197, 0.3, 11.75], [8.414, 3.063, 7.491], [5.112, 5.533, 5.41], [0.127, 8.403, 11.856], [1.471, 6.856, 5.87], [5.506, 8.796, 9.843], [10.418, 9.883, 9.684], [4.819, 0.511, 5.069], [2.288, 4.474, 13.077], [8.879, 8.308, 6.75], [6.55, 4.523, 11.762], [3.632, 4.993, 7.456], [3.628, 3.132, 5.423], [2.178, 6.999, 12.232], [0.334, 5.706, 10.851], [9.623, 9.407, 11.023], [6.36, 7.134, 12.286], [1.202, 9.896, 5.816], [1.726, 8.403, 5.336], [8.145, 4.514, 11.439], [1.096, 9.805, 7.42], [4.09, 7.516, 8.499], [7.354, 10.024, 5.337], [8.727, 3.026, 11.844], [1.497, 3.279, 10.901], [1.065, 4.537, 9.939], [10.402, 6.494, 5.603], [4.03, 9.364, 25.497], [9.287, 9.359, 25.509], [5.177, 0.611, 25.931], [0.362, 0.589, 20.493], [6.764, 4.122, 22.207], [0.251, 2.359, 24.112], [5.231, 0.202, 14.342], [5.502, 5.863, 24.112], [5.173, 4.114, 25.926], [9.1, 2.962, 19.858], [4.026, 5.86, 25.496], [8.033, 2.359, 23.926], [8.071, 2.393, 21.791], [1.368, 0.611, 24.394], [9.325, 4.068, 22.076], [4.611, 10.151, 16.219], [0.192, 8.381, 15.105], [8.055, 5.768, 21.796], [0.254, 9.361, 24.114], [8.028, 5.863, 23.925], [1.693, 0.554, 22.277], [6.67, 2.35, 20.266], [1.621, 4.274, 22.232], [1.363, 7.61, 24.39], [2.786, 9.132, 21.847], [2.908, 2.31, 21.699], [7.305, 7.621, 22.225], [2.737, 0.616, 25.87], [5.361, 4.092, 20.504], [10.43, 7.605, 25.924], [0.333, 7.632, 19.761], [5.172, 7.611, 25.928], [3.853, 2.883, 19.657], [9.242, 0.681, 21.638], [7.991, 0.611, 25.888], [7.706, 9.351, 18.466], [4.027, 2.36, 25.499], [9.139, 8.961, 20.059], [2.776, 5.857, 23.907], [5.758, 9.685, 17.883], [1.364, 4.109, 24.392], [2.782, 9.372, 23.909], [6.856, 0.678, 22.359], [5.508, 9.364, 24.117], [1.51, 0.318, 17.182], [6.01, 3.825, 18.387], [2.733, 4.112, 25.865], [9.285, 2.357, 25.509], [0.248, 5.858, 24.109], [1.637, 6.07, 20.323], [7.988, 7.612, 25.882], [6.618, 4.112, 24.408], [10.43, 4.108, 25.927], [4.252, 5.735, 20.367], [2.78, 2.359, 23.908], [8.555, 3.567, 14.401], [2.734, 7.613, 25.86], [3.997, 0.524, 21.165], [7.869, 9.539, 21.75], [4.073, 3.938, 22.077], [9.282, 5.857, 25.508], [3.838, 8.616, 20.038], [7.987, 4.11, 25.882], [8.037, 9.369, 23.926], [0.324, 4.344, 20.678], [10.434, 0.608, 25.929], [3.974, 7.493, 22.275], [6.622, 0.612, 24.411], [1.234, 2.411, 20.599], [5.507, 2.361, 24.118], [6.617, 7.612, 24.409], [0.945, 8.769, 17.883], [6.866, 3.54, 15.199], [0.572, 5.644, 15.816], [1.265, 7.774, 9.651], [3.046, 5.956, 21.764], [10.345, 4.634, 17.236], [0.125, 0.475, 15.537], [0.203, 0.729, 18.587], [8.475, 4.528, 17.728], [6.842, 5.8, 18.125], [9.933, 2.125, 14.629], [8.6, 0.802, 14.218], [1.324, 9.318, 20.408], [8.295, 9.402, 16.415], [7.691, 2.634, 18.601], [1.485, 7.597, 22.29], [5.723, 2.776, 13.967], [7.992, 0.845, 18.455], [3.894, 6.163, 14.197], [6.377, 5.288, 15.908], [3.861, 4.479, 16.709], [3.361, 2.099, 12.527], [3.819, 2.903, 17.619], [4.534, 6.456, 15.985], [6.698, 1.282, 11.824], [8.35, 8.329, 13.609], [5.052, 1.168, 12.837], [4.338, 10.054, 11.917], [5.205, 6.528, 17.874], [6.944, 5.533, 20.048], [9.625, 6.178, 20.622], [4.87, 1.699, 16.68], [9.169, 9.557, 14.879], [2.204, 2.214, 17.056], [3.393, 0.206, 18.295], [6.566, 9.603, 20.203], [2.821, 7.037, 16.596], [0.841, 4.167, 18.644], [10.474, 6.586, 17.993], [7.821, 7.345, 18.086], [1.029, 7.443, 16.506], [4.652, 10.1, 19.573], [2.747, 9.827, 15.901]]}, "structure_after_r2SCAN": {"cell_angstrom": [10.5, 10.5, 31.0], "elements": "O O O Si O Si O Si O O O Si Si O Si O Si O O Si O O O Si Si O O O Si Si O Si O Si O Si O Si O Si O O Si O Si O O O O Si O O O O O O O O O O Si O Si O Si O O O O O Si O Hf Hf O Hf O O O O O O Hf O Hf Hf O Hf O Hf O O O O O Hf Hf Hf O O Hf O Hf O O O O Hf Hf O O O Hf O O O Hf O O Hf O O O Hf O O O O O O Hf O Hf O O O Hf O O Hf O O Hf O Nb O O Nb Nb O O O Nb Nb O O O Nb O O O O O O O Nb Nb O O Nb O O O O O Nb O O O O O O O Nb Nb O", "tags": "111010011010001111101001000000111001010101100100101101010011110010001110222112122122121111221112111212121121212122121122212221212111212212121221111111111111111111111111111111111111111111", "positions_angstrom": [[2.407, 5.354, 9.503], [0.691, 2.357, 13.288], [4.651, 0.66, 9.696], [3.048, 6.274, 8.301], [5.969, 6.176, 9.804], [3.704, 4.766, 5.836], [3.866, 1.414, 7.346], [4.239, 9.738, 10.323], [4.924, 8.106, 15.708], [5.513, 8.206, 5.221], [8.581, 5.875, 12.146], [8.765, 9.824, 6.154], [5.03, 0.634, 8.163], [2.208, 0.648, 5.397], [0.955, 7.165, 11.138], [10.117, 2.948, 16.15], [5.643, 7.436, 8.86], [8.294, 8.322, 10.906], [8.404, 1.563, 9.697], [8.962, 6.721, 6.345], [4.176, 5.522, 11.624], [8.94, 5.704, 7.624], [10.147, 10.12, 5.309], [3.082, 5.765, 12.782], [7.987, 1.631, 8.14], [7.657, 6.452, 5.374], [0.04, 3.918, 8.782], [5.44, 9.821, 7.271], [5.764, 9.775, 5.664], [8.961, 4.293, 8.421], [7.198, 2.385, 16.483], [7.899, 7.39, 12.228], [2.734, 9.666, 9.638], [3.611, 1.467, 5.746], [2.461, 5.691, 5.233], [5.71, 5.813, 11.365], [8.666, 0.412, 7.343], [8.16, 1.488, 11.288], [1.766, 6.825, 7.479], [1.275, 9.285, 9.008], [6.324, 6.992, 7.418], [8.234, 4.518, 9.828], [1.943, 2.979, 12.409], [6.371, 1.542, 8.213], [6.106, 6.777, 5.813], [9.122, 0.225, 11.737], [8.414, 3.063, 7.491], [5.112, 5.533, 5.41], [0.09, 8.368, 11.844], [1.471, 6.856, 5.87], [5.528, 8.775, 9.83], [10.396, 9.859, 9.681], [4.819, 0.511, 5.069], [2.227, 4.432, 13.049], [8.879, 8.308, 6.75], [6.508, 4.45, 11.72], [3.632, 4.993, 7.456], [3.628, 3.132, 5.423], [2.159, 6.964, 12.201], [0.311, 5.684, 10.837], [9.582, 9.349, 10.998], [6.304, 7.061, 12.224], [1.202, 9.896, 5.816], [1.726, 8.403, 5.336], [8.109, 4.453, 11.439], [1.096, 9.805, 7.42], [4.09, 7.516, 8.499], [7.354, 10.024, 5.337], [8.68, 2.96, 11.854], [1.478, 3.254, 10.868], [1.06, 4.526, 9.932], [10.402, 6.494, 5.603], [3.782, 9.251, 25.422], [9.039, 9.246, 25.434], [4.928, 0.498, 25.856], [0.126, 0.47, 20.423], [6.515, 4.018, 22.136], [0.002, 2.246, 24.037], [5.109, 0.178, 14.328], [5.254, 5.75, 24.037], [4.925, 4.001, 25.851], [8.862, 2.898, 19.779], [3.778, 5.748, 25.421], [7.784, 2.247, 23.851], [7.814, 2.286, 21.722], [1.12, 0.498, 24.319], [9.081, 3.957, 22.011], [4.406, 10.096, 16.171], [0.002, 8.397, 15.064], [7.818, 5.663, 21.732], [0.005, 9.248, 24.038], [7.78, 5.75, 23.85], [1.454, 0.449, 22.196], [6.422, 2.25, 20.185], [1.383, 4.158, 22.155], [1.114, 7.497, 24.315], [2.572, 9.039, 21.769], [2.652, 2.222, 21.628], [7.062, 7.512, 22.149], [2.488, 0.503, 25.794], [5.114, 4.005, 20.447], [10.182, 7.493, 25.849], [0.114, 7.525, 19.708], [4.924, 7.499, 25.852], [3.623, 2.789, 19.587], [8.989, 0.596, 21.534], [7.743, 0.499, 25.812], [7.504, 9.277, 18.401], [3.779, 2.248, 25.424], [8.923, 8.879, 19.998], [2.527, 5.745, 23.832], [5.572, 9.64, 17.822], [1.116, 3.996, 24.316], [2.533, 9.259, 23.834], [6.613, 0.564, 22.28], [5.26, 9.251, 24.042], [1.312, 0.254, 17.099], [5.783, 3.75, 18.308], [2.485, 4.0, 25.79], [9.036, 2.244, 25.433], [-0.0, 5.745, 24.033], [1.4, 5.95, 20.248], [7.739, 7.499, 25.807], [6.37, 3.999, 24.333], [10.181, 3.995, 25.851], [4.011, 5.645, 20.297], [2.532, 2.246, 23.833], [8.37, 3.589, 14.36], [2.485, 7.5, 25.784], [3.758, 0.436, 21.098], [7.631, 9.43, 21.677], [3.834, 3.84, 22.016], [9.034, 5.744, 25.432], [3.65, 8.538, 19.975], [7.738, 3.998, 25.807], [7.788, 9.256, 23.851], [0.073, 4.239, 20.613], [10.186, 0.496, 25.854], [3.735, 7.382, 22.22], [6.374, 0.5, 24.336], [0.98, 2.308, 20.531], [5.259, 2.249, 24.043], [6.369, 7.5, 24.334], [0.741, 8.684, 17.828], [6.697, 3.517, 15.167], [0.352, 5.618, 15.739], [1.237, 7.758, 9.643], [2.798, 5.859, 21.698], [10.137, 4.595, 17.17], [-0.058, 0.473, 15.443], [0.0, 0.621, 18.516], [8.269, 4.464, 17.649], [6.64, 5.724, 18.073], [9.775, 2.121, 14.534], [8.414, 0.82, 14.159], [1.109, 9.209, 20.343], [8.107, 9.37, 16.346], [7.46, 2.557, 18.535], [1.259, 7.49, 22.199], [5.582, 2.753, 13.906], [7.784, 0.773, 18.388], [3.854, 6.102, 14.141], [6.182, 5.251, 15.886], [3.648, 4.447, 16.672], [3.264, 2.031, 12.504], [3.606, 2.854, 17.556], [4.344, 6.401, 15.967], [6.632, 1.234, 11.798], [8.23, 8.306, 13.536], [4.969, 1.128, 12.815], [4.303, 9.991, 11.899], [5.01, 6.481, 17.862], [6.726, 5.423, 19.985], [9.39, 6.091, 20.573], [4.656, 1.659, 16.616], [8.989, 9.562, 14.816], [1.991, 2.148, 17.002], [3.196, 0.098, 18.199], [6.348, 9.501, 20.127], [2.612, 6.976, 16.523], [0.61, 4.075, 18.568], [10.272, 6.513, 17.928], [7.626, 7.271, 18.012], [0.822, 7.395, 16.433], [4.45, 10.032, 19.511], [2.549, 9.777, 15.805]]}, "run_times": ["melt and quench of 2 cells with the learned potential PET-MAD, 64 runs (186 atoms): 3,165 to 6,610 s each on 4 vCPUs (AMD EPYC, Intel Xeon).", "r²SCAN relaxation, 128 runs (186 atoms): 113 to 1,153 s each on 16 vCPUs (AMD EPYC, Intel Xeon).", "HSE06 single point, 4 runs (186 atoms): 591 to 1,228 s each on 16 vCPUs (AMD EPYC, Intel Xeon)."]}